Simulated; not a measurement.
{"formula": "LiBaPO4", "space_group": "P31c", "property": "Seebeck coefficient against doping and temperature", "of": {"carriers": "holes"}, "method": {"name": "Boltzmann equation at a constant relaxation time, on HSE06's bands with spin–orbit coupling, as our own script fitted them to its levels and r²SCAN's", "program": "The DFT code and BoltzTraP2 26.3.1", "known_error": "In our only tests with gaps over 1 eV in r²SCAN, on three oxides and TiCoSb, whose gaps reach 2.2 eV, it fell short of all 14 measured coefficients, typically by a third. Our checks add no k-points between the lines that a note describes, so a value can occasionally be off by several times what they show, above all where many bands cross near an edge, as in a supercell."}, "notes": ["Each mass is that of one parabolic band with as many holes and the same conductivity or Seebeck coefficient.", "The values without an axis are for grains of all orientations side by side.", "While one sign of carrier conducts, the coefficient depends on how the relaxation time changes with energy, and not on its length. The second set of values has scattering in proportion to the density of states, which in doped crystals missed measurements by more, nearly always falling short, and sometimes had the wrong sign.", "Doping only moves the Fermi level in the static crystal's bands, which is crude at 10²¹ per cm³. Phonon drag and polarons are left out, and whether the crystal can be so doped or so heated isn't calculated.", "The remaining notes are on the crystal's structure and ground state.", "The gap in r²SCAN is typically 20 to 30% too narrow, by our tests."], "caution": "Some of these results are doubtful; see the notes after them.", "structure": {"cell": {"a": 5.116, "c": 8.692}, "sites": [["Li", "2b", "1/3", "2/3", 0], ["Ba", "2a", 0, 0, 0.1923], ["P", "2b", "1/3", "2/3", 0.3956], ["O", "2b", "1/3", "2/3", 0.2175], ["O", "6c", 0.0519, 0.3757, 0.4505]], "relaxed_in": "r²SCAN", "starting_structure": "a calculated one from the Open Quantum Materials Database"}, "values": {"net_doping_per_cm3": [1e+18, 1e+19, 1e+20, 1e+21], "seebeck_coefficient_microvolt_per_K": {"300 K": [663, 466, 277, 122], "600 K": [776, 577, 380, 194], "900 K": [828, 629, 431, 237]}, "seebeck_coefficient_with_scattering_by_density_of_states_microvolt_per_K": {"300 K": [566, 369, 183, 49], "600 K": [686, 488, 292, 113], "900 K": [753, 555, 357, 167]}, "seebeck_coefficient_by_axis_microvolt_per_K": {"a": {"300 K": [657, 460, 270, 112], "600 K": [762, 564, 367, 180], "900 K": [817, 619, 421, 227]}, "c": {"300 K": [668, 471, 281, 128], "600 K": [784, 586, 389, 202], "900 K": [834, 635, 437, 243]}}, "conductivity_over_relaxation_time_1e18_per_ohm_m_s": {"300 K": [0.01, 0.1, 1.0, 8.7], "600 K": [0.0071, 0.071, 0.7, 6.2], "900 K": [0.0049, 0.049, 0.48, 4.5]}, "conductivity_over_relaxation_time_by_axis_1e18_per_ohm_m_s": {"a": {"300 K": [0.0065, 0.064, 0.62, 5.1], "600 K": [0.0041, 0.041, 0.4, 3.4], "900 K": [0.0026, 0.026, 0.26, 2.3]}, "c": {"300 K": [0.018, 0.18, 1.8, 16], "600 K": [0.013, 0.13, 1.3, 12], "900 K": [0.0094, 0.094, 0.93, 8.7]}}, "fermi_level_below_the_valence_band_top_eV": {"300 K": [-0.13, -0.07, 0.0, 0.08], "600 K": [-0.33, -0.21, -0.09, 0.04], "900 K": [-0.57, -0.4, -0.22, -0.03]}, "conductivity_mass_in_electron_masses": {"300 K": [2.7, 2.7, 2.8, 3.2], "600 K": [4.0, 4.0, 4.0, 4.5], "900 K": [5.8, 5.8, 5.8, 6.3]}, "seebeck_mass_in_electron_masses": {"300 K": [3.7, 3.8, 3.9, 4.6], "600 K": [4.4, 4.4, 4.5, 4.6], "900 K": [4.4, 4.4, 4.4, 4.4]}, "highest_power_factor_over_relaxation_time_1e10_W_per_m_K2_s": {"300 K": 13, "600 K": 24, "900 K": 25}, "doping_at_that_power_factor_per_cm3": {"300 K": 9e+20, "600 K": 1e+21, "900 K": 1e+21}, "seebeck_coefficient_at_that_power_factor_microvolt_per_K": {"300 K": 131, "600 K": 194, "900 K": 237}, "gap_of_these_bands_eV": 6.35}, "ground_state": {"method": "r²SCAN", "program": "dft", "energy_above_hull_meV_per_atom": 7, "magnetic_order": "none"}, "notes_on_the_results": {"notes": ["The bands are r²SCAN's, corrected by a fit to HSE06's own levels at 51 k-points. Near the edges the fit misses a point that is left out of it by about 1 meV, on average.", "The bands have a gap of 6.35 eV, against a gap of 5.22 eV in r²SCAN with spin–orbit coupling.", "Within 0.3 eV of their top, the valence bands have maxima at Γ (one valley), at Γ (one valley, 0.04 eV lower), at a point near k = (0.65, −0.32, 0.06) (2 valleys, shared by 2 bands, 0.26 eV lower) and at L (2 valleys, 0.27 eV lower). Here k is in the reciprocal axes of the conventional cell. Valleys with a barrier of under 15 meV between them count as one. Where two bands cross, the interpolation can make the crossing look like a valley.", "The sums count the calculated bands' states within 1.2 eV of the band edges, with BoltzTraP2's limit on the Fermi function's argument (fd._FD_XMAX) set to 60. For the second set, our script finds the mean squared velocity at each energy in bins of 0.005 meV, on up to eight randomly shifted k-meshes.", "BoltzTraP2 interpolated the bands from 483 k-points that symmetry leaves distinct, and misses further points near the edges by about 1 meV. The crystal's lattice planes lie up to 8.7 Å apart, so each k-point near a band edge was put on a line of 12 across the zone, at right angles to those planes. As a check, the sums were repeated with lines of half as many, and with a Fourier series that is smoother from one line to the next, each time with other random shifts. That changes the given tables of Seebeck coefficients and conductivities by 3% or less, with a coefficient's size taken as at least 86 μV/K and at most 500.", "The highest power factor is sought among the dopings of 10¹⁷ to 10²¹ per cm³ that give the coefficient the carriers' own sign, and leave the Fermi level within 0.5 eV of the gap. At 600 and 900 K it is still rising at one of those limits.", "The remaining notes are on the crystal's structure and ground state.", "The crystal's relaxation began in space group Cc with 14 atoms in the primitive cell, and ended within 0.03 Å of the higher symmetry of space group P31c."]}, "run_times": {"this_property": ["r²SCAN+SOC single point with band energies, 4 runs (14 atoms, 48 k-points): from 10 s (bands at 11 k-points) to 35 s (bands at 80 k-points) on 16 vCPUs (Intel Xeon), summing to 90 s.", "Gaussian-process model of a hybrid's correction to the bands, 3 runs: 2 to 3 s each on 4 vCPUs, summing to 7 s.", "HSE06+SOC single point with band energies, 2 runs (14 atoms, 24 k-points, light settings): 3.5 min (bands at 22 k-points) and 4.9 min (bands at 18 k-points) on 16 vCPUs (Intel Xeon).", "r²SCAN+SOC single point with band energies, 2 runs (14 atoms, 48 k-points, bands at 166 k-points): 55 s to 2.4 min each on 16 vCPUs (Intel Xeon).", "BoltzTraP2, band interpolation and Boltzmann transport, 3 runs (14 atoms, 16 bands): from 41 s to 44 s (both of those: 483 irreducible k-points) on 4 vCPUs (Intel Xeon), summing to 2.1 min.", "BoltzTraP2, band interpolation and search for valleys (14 atoms, 16 bands, 157 irreducible k-points): 4 s on 4 vCPUs (Intel Xeon).", "Together these used 3.7 vCPU-hours."]}}